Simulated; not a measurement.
{"formula": "CaEuFeSbO6", "space_group": "Pm", "property": "Bader charges", "method": {"name": "r²SCAN+U (U = 2.5 eV on Fe), with Bader's analysis of the density", "program": "our DFT code", "known_error": "In our tests on over 100 crystals, our DFT code's and VASP's mean charges of an element differed by 0.01 e in the median, and by about 0.3 e at most, in perchlorates, where our DFT code's match a calculation with all the electrons."}, "notes": ["Sites are numbered by element in the order of the structure's list, and are given only where an element's atoms differ by 0.05 e or more.", "A Bader charge is not an oxidation state: in a salt it's usually smaller, and in an alloy it also counts how the atoms share the space.", "Our own script averages the atoms' charges, and gives any maximum of the density on a bond between two like atoms of a non-metal or metalloid to those atoms.", "Electrons between the atoms, as in an electride, count as an atom's unless the density has a maximum there.", "The values leave out spin–orbit coupling.", "The remaining notes are on the crystal's structure and ground state.", "r²SCAN puts Eu's filled 4f levels too high, which narrows the gap of a compound of divalent Eu or closes it, and its volume can be 5% too small. It also binds trivalent Eu too weakly, by about 0.6 eV for each Eu atom beyond its usual error, in our test against measurement.", "r²SCAN+U can choose the wrong magnetic order, or give one to a crystal that really has none.", "With a U, an order of the d orbitals can distort a crystal far more than it really does."], "caution": "The crystal's structure or ground state is in some doubt; see the notes after the results.", "values": {"mean_charges_e": {"Ca": 1.62, "Eu": 1.87, "Fe": 1.76, "Sb": 3.03, "O": -1.38}, "charges_of_unlike_sites_e": {"Fe1": 1.95, "Fe2": 1.56}, "mean_basin_volumes_Å3": {"Ca": 12.0, "Eu": 16.1, "Fe": 8.1, "Sb": 8.7, "O": 12.9}}, "structure": {"cell": {"a": 5.561, "b": 5.581, "c": 7.877, "beta": 90.22}, "sites": [["Ca", "1a", 0, 0, 0], ["Ca", "1b", 0.499, 0.5, 0.493], ["Eu", "1a", 0.0321, 0, 0.4953], ["Eu", "1b", 0.5333, 0.5, 0.0016], ["Fe", "1a", 0.5184, 0, 0.7469], ["Fe", "1b", 0.0179, 0.5, 0.2459], ["Sb", "1a", 0.5181, 0, 0.2466], ["Sb", "1b", 0.0183, 0.5, 0.7465], ["O", "1a", 0.4215, 0, 0.999], ["O", "1a", 0.6077, 0, 0.4957], ["O", "1b", 0.1124, 0.5, 0.9854], ["O", "1b", 0.9177, 0.5, 0.5089], ["O", "2c", 0.269, 0.2536, 0.6934], ["O", "2c", 0.2786, 0.2464, 0.2987], ["O", "2c", 0.7641, 0.2411, 0.1958], ["O", "2c", 0.7746, 0.248, 0.8013]], "relaxed_in": "r²SCAN+U (U = 2.5 eV on Fe)", "starting_structure": "a calculated one from the Alexandria database"}, "ground_state": {"method": "r²SCAN+U", "program": "our DFT code", "energy_above_hull_meV_per_atom": 29, "magnetic_order": "ferrimagnetic"}, "notes_on_the_results": {"notes": ["The remaining notes are on the crystal's structure and ground state.", "The crystal's relaxation began in space group F-43m with 10 atoms in the primitive cell, and didn't keep that symmetry.", "Its Eu has a moment of about 6 μB, which marks it as trivalent, or nearly so. The real trivalent ion has no moment in its ground state, since its orbital moment, which is left out here, cancels its spin. r²SCAN+U also puts its one empty majority-spin 4f level at or just above the Fermi level, which closes any real gap or makes it far too narrow.", "The crystal comes out as a metal with its U, which suits insulators: a U favours moments, and an order of charges or orbitals that would open a gap can be missed."]}, "run_times": {"this_property": ["Our DFT code, r²SCAN+U single point with Bader charges (20 atoms, 378 k-points, spin-polarised): 13 min on 16 vCPUs (Intel Xeon)."]}}